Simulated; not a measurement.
{"material": "amorphous Al₇₂Ge₂₈ oxide", "family": "silicate glasses and oxynitrides", "design": {"base": "Al", "second": "Ge", "second_percent": 28, "third": null, "third_percent": 0, "fourth": null, "fourth_percent": 0, "nitrogen": 0}, "nominal_atomic_percent": {"Al": 27.27, "Ge": 10.61, "O": 62.12}, "method": "One cell of this glass, which learned potentials quenched from the melt and DFT then relaxed. One cell's values scatter about the glass's. Springs kept the hot anions from pairing. So fast a quench leaves more disorder than a real glass has, and the composition may really crystallise or unmix. VASP then calculated the cells in r²SCAN+rVV10 at one k-point, without spin. A cell counts as relaxed if no force is over 0.15 eV/Å. A learned potential proposes how the ions follow a strain or a field, and directions in which it slides are pinned. That can leave one cell's modulus a fifth too high. The moduli are Voigt's averages, an upper bound. Neighbours are counted within 1.32 times the cation's usual distance to its three nearest anions, and their means are over the cations. The mean bond length averages each kind of bond's median. The formation energy is from the elements' crystals and molecules, whose runs had their own cutoff and k-meshes, with no correction. The electrons' responses are plain r²SCAN's. The spectrum is of independent electrons on a finer mesh, with the empty bands raised by HSE06's shift. Tauc's line is fitted where α is 30,000 to 200,000 per cm, and no gap is given where it ends well below the cells' lowest transitions. The index is at 633 nm, from ε∞ in a finite field, with that spectrum's dispersion.", "check_against_measurements": {"summary": "Against measurements on dense films and bulk glasses of oxides and oxynitrides, this method's mean error, and its root-mean-square error in a change, were: density 1% low and 5% (45 cases); Young's modulus 18% low and 21% (29 cases); index 1% high and 3% (34 cases); dielectric constant κ 3% low and 37% (76 cases); Tauc gap 13% low and 23% (31 cases, and 1 with no value). Over amorphous materials of all sorts, they were 1% high and 2% for 50 bond lengths, and 1% high and 13% for 53 coordination numbers. No formation energy or thermal conductivity was compared.", "properties": {"density": {"bar": "met", "least_change_taken_as_resolved": "12%"}, "Young's modulus": {"bar": "missed, with an error in a change of 21% (23% among films), against a bar of 11% and 64% for predicting no change", "least_change_taken_as_resolved": "26%"}, "refractive index": {"bar": "missed, with an error in a change of 4.1% among films, against a bar of 3.5% and 19% for predicting no change", "least_change_taken_as_resolved": "7%"}, "dielectric constant κ": {"bar": "missed, with an error in a change of 37% (45% among films), against a bar of 15% and 90% for predicting no change", "least_change_taken_as_resolved": "45%"}, "Tauc gap": {"bar": "missed, with an error in a change of 23%, against a bar of 9% and 39% for predicting no change", "least_change_taken_as_resolved": "26%"}, "mean bond length": {"bar": "missed, with an error in a change of 2.7% among films, against a bar of 2% and 22% for predicting no change", "least_change_taken_as_resolved": "4%"}, "mean coordination number": {"bar": "missed, with an error in a change of 13% (15% among films), against a bar of 10% and 69% for predicting no change", "least_change_taken_as_resolved": "17%"}}}, "atoms_in_the_cell": {"Al": 28, "Ge": 11, "O": 64}, "density_g_per_cm3": 3.622, "youngs_modulus_gpa": 132.593, "mean_coordination": 4.513, "mean_bond_length_angstrom": 1.806, "formation_energy_ev_per_atom": -2.732, "static_dielectric_constant": 7.644, "refractive_index": 1.708, "tauc_gap_ev": 4.81, "bulk_modulus_gpa": 106.414, "shear_modulus_gpa": 51.3, "electronic_dielectric_constant": 2.866, "hse06_gap_between_levels_at_gamma_ev": 4.579, "failures": [], "structure_from_the_learned_potential": {"cubic_cell_side_angstrom": 10.58, "positions_angstrom": {"Al": [[10.461, 10.485, 4.895], [2.639, 8.873, 3.652], [2.094, 1.757, 6.313], [4.888, 3.361, 1.752], [5.277, 0.33, 2.802], [0.337, 1.38, 10.526], [8.089, 4.112, 1.569], [6.423, 6.081, 1.974], [7.658, 6.091, 5.419], [9.775, 4.888, 9.931], [2.694, 6.363, 5.64], [3.976, 5.763, 8.689], [2.05, 9.559, 0.651], [4.824, 0.586, 5.851], [7.072, 8.922, 1.46], [10.484, 1.591, 7.86], [3.57, 1.723, 0.077], [5.191, 2.537, 7.935], [4.931, 10.342, 9.695], [8.191, 2.614, 9.16], [5.014, 5.227, 4.691], [5.283, 7.796, 3.693], [0.007, 7.161, 4.246], [8.122, 8.977, 4.603], [6.051, 7.815, 9.669], [2.196, 4.042, 0.04], [9.087, 2.601, 3.598], [6.405, 4.999, 7.726]], "Ge": [[0.642, 9.106, 8.609], [1.407, 1.294, 3.0], [2.701, 3.766, 3.952], [7.938, 1.175, 1.127], [1.11, 4.664, 7.686], [3.66, 8.658, 7.335], [8.365, 7.664, 7.618], [7.788, 1.47, 6.118], [9.253, 7.112, 1.242], [0.594, 4.945, 2.228], [3.3, 6.875, 1.189]], "O": [[5.937, 9.412, 0.144], [6.255, 5.009, 5.925], [1.363, 0.42, 1.423], [3.391, 4.655, 5.399], [8.743, 1.584, 7.565], [4.873, 9.022, 8.53], [1.756, 7.614, 4.587], [3.375, 10.446, 10.536], [2.295, 4.956, 9.03], [6.281, 4.378, 1.561], [10.34, 1.348, 3.745], [4.224, 6.919, 4.786], [4.178, 9.518, 5.909], [4.717, 6.814, 2.216], [9.239, 6.228, 4.742], [1.228, 5.779, 6.41], [8.493, 0.045, 5.264], [1.635, 10.313, 3.955], [7.537, 8.418, 8.881], [4.758, 1.475, 9.3], [4.374, 4.028, 3.317], [4.599, 1.569, 1.684], [1.377, 4.947, 3.815], [10.005, 2.44, 9.392], [6.939, 0.066, 2.069], [3.897, 3.555, 0.326], [1.965, 2.886, 2.374], [6.862, 8.61, 3.386], [7.788, 2.485, 2.348], [1.174, 2.892, 7.297], [9.716, 3.933, 2.648], [7.295, 1.452, 10.155], [10.017, 8.352, 7.567], [6.4, 6.155, 3.825], [8.229, 2.779, 5.084], [7.998, 5.961, 7.312], [8.234, 5.849, 1.975], [8.833, 8.744, 1.51], [10.11, 4.801, 8.273], [0.071, 6.698, 2.393], [3.832, 6.985, 10.14], [9.901, 8.85, 4.358], [3.755, 1.634, 6.812], [9.638, 6.597, 10.247], [2.271, 2.153, 4.611], [0.448, 4.368, 0.523], [1.108, 8.556, 10.175], [5.419, 1.044, 4.331], [4.623, 4.232, 7.957], [2.363, 5.42, 1.393], [0.35, 0.238, 9.023], [6.887, 3.344, 8.191], [6.192, 1.215, 6.833], [5.731, 6.3, 8.751], [8.352, 3.998, 10.426], [7.59, 7.971, 5.946], [6.708, 7.281, 0.722], [3.469, 6.904, 7.271], [4.345, 9.347, 3.233], [2.055, 9.276, 7.58], [9.632, 1.012, 1.093], [0.598, 0.703, 6.342], [1.903, 2.267, 10.26], [2.433, 8.308, 1.878]]}}, "structure_relaxed_by_dft": {"cubic_cell_side_angstrom": 10.574, "positions_angstrom": {"Al": [[10.46, 10.475, 4.891], [2.644, 8.866, 3.661], [2.092, 1.74, 6.311], [4.889, 3.364, 1.748], [5.271, 0.336, 2.802], [0.341, 1.376, 10.527], [8.083, 4.111, 1.561], [6.428, 6.083, 1.975], [7.651, 6.084, 5.417], [9.767, 4.885, 9.913], [2.69, 6.361, 5.636], [3.972, 5.757, 8.682], [2.049, 9.55, 0.661], [4.821, 0.594, 5.849], [7.068, 8.92, 1.46], [10.484, 1.581, 7.86], [3.565, 1.728, 0.077], [5.187, 2.534, 7.932], [4.927, 10.336, 9.696], [8.193, 2.606, 9.143], [5.012, 5.225, 4.686], [5.285, 7.795, 3.689], [0.006, 7.155, 4.246], [8.116, 8.972, 4.6], [6.042, 7.812, 9.666], [2.193, 4.042, 0.042], [9.076, 2.602, 3.591], [6.4, 4.993, 7.724]], "Ge": [[0.642, 9.09, 8.613], [1.409, 1.293, 3.008], [2.697, 3.767, 3.955], [7.936, 1.17, 1.126], [1.107, 4.652, 7.674], [3.663, 8.649, 7.331], [8.349, 7.664, 7.621], [7.78, 1.474, 6.109], [9.256, 7.12, 1.228], [0.596, 4.938, 2.229], [3.299, 6.87, 1.189]], "O": [[5.918, 9.402, 0.16], [6.248, 5.009, 5.925], [1.366, 0.417, 1.43], [3.391, 4.657, 5.399], [8.745, 1.59, 7.554], [4.872, 9.013, 8.532], [1.753, 7.605, 4.59], [3.37, 10.438, 10.535], [2.293, 4.952, 9.023], [6.278, 4.383, 1.55], [10.332, 1.357, 3.756], [4.22, 6.921, 4.779], [4.178, 9.52, 5.905], [4.723, 6.815, 2.211], [9.233, 6.22, 4.74], [1.224, 5.778, 6.406], [8.482, 0.048, 5.249], [1.63, 10.296, 3.964], [7.519, 8.439, 8.874], [4.754, 1.472, 9.296], [4.372, 4.033, 3.309], [4.598, 1.575, 1.683], [1.366, 4.945, 3.827], [9.999, 2.426, 9.392], [6.931, 0.068, 2.076], [3.895, 3.56, 0.325], [1.951, 2.904, 2.378], [6.868, 8.593, 3.373], [7.773, 2.488, 2.344], [1.179, 2.879, 7.296], [9.704, 3.928, 2.633], [7.305, 1.429, 10.135], [10.008, 8.345, 7.563], [6.4, 6.153, 3.825], [8.217, 2.793, 5.078], [7.992, 5.957, 7.314], [8.237, 5.848, 1.964], [8.832, 8.759, 1.484], [10.093, 4.779, 8.254], [0.074, 6.704, 2.392], [3.834, 6.972, 10.131], [9.893, 8.842, 4.359], [3.754, 1.636, 6.814], [9.623, 6.595, 10.218], [2.279, 2.14, 4.607], [0.446, 4.377, 0.508], [1.113, 8.533, 10.182], [5.415, 1.06, 4.328], [4.621, 4.229, 7.955], [2.361, 5.412, 1.4], [0.361, 0.232, 9.025], [6.884, 3.337, 8.186], [6.187, 1.211, 6.835], [5.73, 6.299, 8.743], [8.346, 3.992, 10.409], [7.573, 7.968, 5.944], [6.714, 7.275, 0.714], [3.471, 6.892, 7.265], [4.349, 9.351, 3.232], [2.052, 9.26, 7.573], [9.636, 1.02, 1.113], [0.594, 0.696, 6.344], [1.9, 2.269, 10.262], [2.437, 8.304, 1.889]]}}, "run_times": ["melt and quench on the learned potential PET-MAD-S 1.6 (with VASP's single points, to correct its pressure), 6 runs (100 to 103 atoms): 3,711 to 9,202 s each on 4 vCPUs (AMD EPYC, Intel Xeon).", "r²SCAN+rVV10 relaxation in VASP, 6 runs (100 to 103 atoms): 327 to 580 s each on 16 vCPUs (AMD EPYC, Intel Xeon).", "r²SCAN response to a field in VASP, 4 runs (103 atoms): 665 to 1,542 s each on 16 vCPUs (AMD EPYC, Intel Xeon).", "r²SCAN+rVV10 force constants in VASP, 4 runs (103 atoms): 856 to 1,238 s each on 16 vCPUs (AMD EPYC).", "r²SCAN+rVV10 elastic constants in VASP, 6 runs (100 to 103 atoms): 1,424 to 3,075 s each on 16 vCPUs (AMD EPYC).", "HSE06 levels in VASP, 4 runs (103 atoms): 160 to 234 s each on 16 vCPUs (AMD EPYC, Intel Xeon).", "r²SCAN optical spectrum in VASP, 4 runs (103 atoms): 450 to 948 s each on 16 vCPUs (AMD EPYC, Intel Xeon)."]}